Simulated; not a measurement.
{"formula": "LiIO3", "space_group": "Pna2_1", "property": "surface energy and band edges", "of": {"face": "(1 1 0)", "termination": "O, with I at 0.18 Å and O at 0.64 Å beneath it as cut"}, "method": {"name": "r²SCAN on a slab, with HSE06 for the band edges that are marked so", "program": "dft", "known_error": "In our tests on ten faces, ionisation energies were on average 0.4 eV off in HSE06 and 0.8 in r²SCAN, and up to 1.1 and 1.7 too low (MgO), and seven faces' affinities 0.3 and 0.4 eV off on average, and up to 0.9 and 1.2; the surface energy is untested."}, "notes": ["The band edges are the crystal's own, and leave out the face's states in the gap.", "The cut breaks 6.9 I–O (1.81 Å) bonds per nm², for the two new faces together.", "The slab is bare and stoichiometric. A learned potential (PET-OMat) chose its cut and starting positions, from which r²SCAN relaxed it, with its middle held. A reconstruction may have been missed.", "The values leave out spin–orbit coupling.", "The remaining notes are on the crystal's structure and ground state.", "The gap in r²SCAN is typically 20 to 30% too narrow, by our tests."], "caution": "Some of these results are doubtful; see the notes after them.", "structure": {"cell": {"a": 9.383, "b": 5.813, "c": 5.224}, "sites": [["Li", "4a", 0.0182, 0.0813, 0], ["I", "4a", 0.1808, 0.5727, 0.0411], ["O", "4a", 0.0763, 0.3515, 0.1978], ["O", "4a", 0.1225, 0.8249, 0.2139], ["O", "4a", 0.1522, 0.0274, 0.7043]], "relaxed_in": "r²SCAN", "starting_structure": "a calculated one from the Materials Project", "slab": {"atoms": 100, "thickness_A": 24.7, "surface_cell": {"a": 5.22, "b": 11.04, "gamma": 90.0}}}, "values": {"surface_energy_J_per_m2": 0.47, "ionisation_energy_eV": 6.04, "electron_affinity_eV": 1.78, "ionisation_energy_hse06_eV": 6.7, "electron_affinity_hse06_eV": 1.42, "gap_at_face_eV": 3.93, "filled_surface_states_above_valence_top_eV": 0.18, "empty_surface_states_below_conduction_bottom_eV": 0.15, "tensile_surface_stress_averaged_over_directions_N_per_m": 0.4, "outer_atoms_move_out_from_slab_middle_A": {"O": 0.13}}, "ground_state": {"method": "r²SCAN", "program": "dft", "energy_above_hull_meV_per_atom": 0, "magnetic_order": "none"}, "notes_on_the_results": {"notes": ["Relaxing forms new I–O bonds of 1.80 Å in place of severed ones.", "It moves O atoms by up to 1.5 Å, so the values are of a face that has rearranged, and may no longer end as it was cut.", "Another cut of this face gives 0.41 J/m²."]}, "run_times": {"this_property": ["The learned potential PET-OMat, first guess at the structure, which DFT may not use (20 atoms): 13 s on 4 vCPUs (AMD EPYC).", "The learned potential PET-OMat, screening and relaxations of candidate slabs, 4 runs (at most 128 atoms): from 89 s (1 face) to 12 min (13 faces) on 16 vCPUs, summing to 18 min.", "r²SCAN relaxation in a fixed cell, 8 runs (cell with vacuum): from 22 s (40 atoms, 8 k-points, 6 steps) to 2.1 min (100 atoms, 8 k-points, 8 steps) on 16 vCPUs (AMD EPYC), summing to 6.9 min.", "r²SCAN single point, 10 runs (cell with vacuum): from 14 s (60 atoms, 6 k-points) to 38 s (100 atoms, 8 k-points) on 16 vCPUs (AMD EPYC), summing to 3.7 min.", "r²SCAN single point, 5 runs: from 16 s (20 atoms, 48 k-points) to 31 s (40 atoms, 6 k-points, cell with vacuum) on 4 vCPUs (AMD EPYC), summing to 1.9 min.", "r²SCAN single point with band energies, 4 runs (cell with vacuum): from 48 s (60 atoms, 12 k-points, bands at 22 k-points) to 92 s (100 atoms, 8 k-points, bands at 18 k-points) on 16 vCPUs (AMD EPYC), summing to 4.8 min.", "r²SCAN single point with band energies, 2 runs (20 atoms, bands at 1 k-point): 9 s (18 k-points) and 11 s (24 k-points) on 4 vCPUs (AMD EPYC).", "HSE06 single point with band energies (20 atoms, 18 k-points, bands at 3 k-points): 13 s on 16 vCPUs (AMD EPYC).", "HSE06 single point, 4 runs (cell with vacuum): from 48 s (40 atoms, 9 k-points) to 1.8 min (60 atoms, 6 k-points) on 16 vCPUs (AMD EPYC), summing to 5.4 min.", "Together these used 11 vCPU-hours.", "These runs were for 4 cuts of its faces together."]}}